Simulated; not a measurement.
{"formula": "Ni4Ga3", "space_group": "R-3", "property": "plasma frequency and Fermi velocity", "method": {"name": "r²SCAN", "program": "The DFT code and BoltzTraP2 26.3.1", "known_error": "In our tests on 28 metals, its plasma frequencies missed the measured ones by 13% in the median and were mostly too high, most of all in the magnets Fe and FeSn, at 1.7 and 2.6 times the measured."}, "notes": ["BoltzTraP2 interpolated the bands from 5748 irreducible k-points. The sums over the Fermi surface are at 300 K, without spin–orbit coupling. The plasma frequency is Drude's, unscreened. All electrons are taken to have one mean free path λ, which isn't calculated. Correlations that make electrons heavier are left out."], "values": {"plasma_frequency_eV": 4.87, "rms_fermi_velocity_1e5_m_per_s": 4.43, "resistivity_times_mean_free_path_1e-16_ohm_m2": 9.87, "lowest_plasma_frequency_eV": 4.43, "highest_plasma_frequency_eV": 5.08, "resistivity_times_mean_free_path_along_best_axis_1e-16_ohm_m2": 9.24, "resistivity_times_mean_free_path_along_worst_axis_1e-16_ohm_m2": 11.4}, "structure": {"cell": {"a": 10.701, "c": 4.956}, "sites": [["Ni", "3a", 0, 0, 0], ["Ni", "3b", 0, 0, 0.5], ["Ni", "18f", 0.0485, 0.2465, 0.1777], ["Ga", "18f", 0.0456, 0.2288, 0.6866]], "relaxed_in": "r²SCAN", "starting_structure": "a calculated one from the Alexandria database"}, "ground_state": {"method": "r²SCAN", "program": "dft", "energy_above_hull_meV_per_atom": 42, "magnetic_order": "none"}, "notes_on_the_results": {"notes": ["The plasma frequency is 5.08 eV in the ab plane and 4.43 along c, with a root mean square of 4.87. On their own k-mesh, these sums have 0.54 states per eV and atom at the Fermi level.", "The resistivity times λ is 9.24 × 10⁻¹⁶ Ω m² in the ab plane and 11.4 along c, with a harmonic mean of 9.87."]}, "run_times": {"this_property": ["r²SCAN single point with band energies, 17 runs (14 atoms, 320 k-points): from 12 s (bands at 86 k-points) to 36 s (bands at 821 k-points) on 16 vCPUs (AMD EPYC), summing to 8.0 min.", "BoltzTraP2, band interpolation and Boltzmann transport, 4 runs (14 atoms, 9 bands): from 7 s (86 irreducible k-points) to 27 s (1,853 irreducible k-points) on 4 vCPUs (Intel Xeon), summing to 51 s.", "BoltzTraP2, band interpolation and Boltzmann transport (14 atoms, 9 bands, 5,748 irreducible k-points): 1.7 min on 32 vCPUs (AMD EPYC).", "Together these used 3.1 vCPU-hours."]}}